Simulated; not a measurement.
{"series": "Guests put into the same voids of amorphous Ru₈₀P₂₀, in which only the guest changes", "guest": "V", "host": "amorphous Ru₈₀P₂₀", "what": "One extra V atom, put in turn into each cell's roomiest void and the roomiest that lies 4.5 Å or more from that, and the lowest way that was found out of the place in which it comes to rest. That can be the site of a host atom, which it has pushed away. These are single hops, often uphill or with neighbours moving too, and not a path across the film.", "method": "Plane-wave PAW DFT in our DFT code, in neutral cells at the host's own lattice, with a Gaussian smearing of 0.1 eV and no vibrational terms. r²SCAN relaxed the atoms to about 0.025 eV/Å, and ran climbing-image elastic bands to 0.06, at the one k-point (¼, ¼, ¼) and without the program's default test that a top has only one unstable direction. Its energies are single points with a search for lower electronic states, on a shifted 2×2×2 mesh, with a smooth cutoff centred on 510 eV, and are extrapolated to no smearing. PBEsol and RPBE have the same structures, scaled to the host's volume in that functional, with no relaxation or search of their own, so a very low barrier can come out negative. They start from r²SCAN's state, or for a foreign guest from V to Ni afresh, with a moment on it.", "search": "The learned potential PET-MAD-S 1.6 let the guest fall, up to six times, to any lower state that it found within 2 Å or behind a barrier under 0.3 eV. It then pulled it in up to 16 directions until it rested in a well 2 Å or more away, and relaxed up to six of those paths. r²SCAN ran up to four of the lowest. From r²SCAN's start, another learned potential then made bands to up to 32 points around the guest, and r²SCAN ran up to three of the lowest. Where r²SCAN met a lower start, both searches proposed again from there, for up to six rounds in all. r²SCAN's lowest band from the last start that moves the guest 1.8 Å or more is given, with any that ends in a well preferred. In 2 of the voids a like guest's result pointed to a much lower path or site, so its path, or its whole structure with this guest in its place, was tried too, with more rounds from any lower start. ", "definitions": "The solution energy is the cell's with the guest, less the host's and that of an atom of the guest's element. Where the host relaxed to a lower state once the guest was taken out, that state is the reference (host_settled_by_eV). The barrier is the path's top over its start, and the top over the element is the sum of those two. Any settling of the glass along the path counts in its top and end. Where the guest's resting place includes the chief moves of a still lower state, which the same cell reached once a guest was taken out in another run, that one is the reference (host_settled_in_another_run_by_eV). An element's reference is its crystal, relaxed in each functional: body-centred cubic V. A rate is (kT/h) exp(−barrier/kT), with that prefactor assumed, for a guest that is already at the start. It ignores the hop back, and so is no rate of diffusion. Neighbours lie within 0.45 Å of the sum of the two covalent radii. Charges and volumes are Bader's, and are null where the program warned of unstable basins at or beside the guest, and for Be, whose charges proved erratic. Moments are Hirshfeld's, and in a host that is otherwise no magnet a small one on the cell alone may be an artefact. atoms_near lists those within 3.6 Å of the guest, by their x, y and z from it in Å. band is at the one k-point, and gives each image's distance of the guest from its start in Å, and its energy in eV. Of the other bands, an unfinished one was usually stopped as too high, so its top is no saddle, and one to no well ends under 0.05 eV below its top. band's_warnings are the program's own codes. estimated_change_at_a_relaxed_volume_eV comes from the pressures and the bulk modulus, and isn't included in any value.", "lab_check": "This missed its check. In 16 scored cases in Pd–Cu–Si and Fe–Ni–B glasses, the main method's mean barrier was on average 58% from the measured activation energy of diffusion (as tabulated by Faupel et al., Rev. Mod. Phys., 2003), and too low in all, where our mark was 25%. So these single hops' barriers and rates shouldn't be taken for those of long-range diffusion. Changes between guests in one glass were off by a mean of 0.84 eV, or 95% of their measured size, and 29 of the 45 over 0.3 eV had the right sign. No solution energy was checked.", "known_errors": "Sites differ, so in nitrides and carbides a case's mean solution energy has a standard error of about 0.24 eV (34% of its typical size), and its mean barrier one of 0.23 eV (18%). In other hosts those are 0.16 eV (26%) and 0.18 eV (16%). A missed path leaves a barrier too high, and a missed site leaves a solution energy too high and usually its barrier too low. A settling of the glass that no run exposed counts as binding, and leaves a solution energy too low. The later rounds of the search lowered the first round's top by over 0.1 eV in 161 of 791 voids. In 5% of hops the motion across the top is chiefly the host's, so the barrier of the guest's own step may differ. In 15 cases, a search twice as hard from another seed moved 90 solution energies by a mean of 0.24 eV (31% of their mean size): 22 down and 14 up by over 0.1 eV, and at worst by 2.0. It moved 88 barriers by a mean of 0.29 eV (22% of their mean size): 22 down and 24 up by over 0.1 eV, and at worst by 2.5. It moved those 15 cases' mean barriers by a mean of 0.16 eV (12% of their mean size). Going from the one k-point to the mesh moved 1309 barriers of voids and vacancies by a mean of 0.05 eV (5% of their mean size), and a 3×3×3 mesh then moved 16 voids' barriers by a mean of 0.02 eV (1% of their mean size). VASP's r²SCAN, on the same structures, differed from 23 barriers by a mean of 0.005 eV (0.5% of their mean size). The test of a top's order left 13 voids' barriers unchanged, 12 of them in metallic glasses. Three more, in trial cells of nitrides, gave no comparison, as the repeat found a lower start. No larger cell was tried.", "the_host": {"cells": "3 periodic cells with no surface, chosen from four or five for a low energy and no strong Bragg peak, though so small a cell can be partly ordered or demixed. Learned potentials quenched them from the melt (NEP89, under 1 GPa, at about 2 and 40 K/ps). The learned PET-MAD-S 1.6 annealed each briefly and kept whichever of 500 or more local disturbances, swaps of unlike atoms among them, lowered it, and r²SCAN relaxed it to about zero stress. Such a glass can still settle further, and a deposited film can be more porous, less pure or crystalline.", "atoms_in_a_cell": {"P": 20, "Ru": 80}, "in_r²SCAN_without_spin": {"density_g_cm3": 10.66, "one_cell's_rough_bulk_modulus_GPa": 290, "states_at_the_Fermi_level_per_eV_and_atom": 0.82, "mean_Bader_charges_e": {"P": -0.18, "Ru": 0.04}}}, "over_the_voids": {"solution_energy_eV": {"count": 6, "r²SCAN's_range": [-1.25], "r²SCAN's_standard_error": 0.29, "methods'_agreement_beyond_0.05_eV": {"on_each_member's_sign": {"agree": 6, "disagree": 0}, "on_each_pair's_order": {"agree": 12, "disagree": 0, "too_close_to_tell": 3}}}, "barrier_eV": {"count": 6, "mean": {"r²SCAN": 1.14, "PBEsol": 1.24, "RPBE": 1.06}, "r²SCAN's_range": [1.78], "r²SCAN's_standard_error": 0.2, "methods'_agreement_beyond_0.05_eV": {"on_each_member's_sign": {"agree": 6, "disagree": 0}, "on_each_pair's_order": {"agree": 14, "disagree": 0, "too_close_to_tell": 1}}}, "top_over_the_element_eV": {"count": 6, "mean": {"r²SCAN": 0.55, "PBEsol": 0.67, "RPBE": 0.55}, "r²SCAN's_range": [-0.36, 1.3], "r²SCAN's_standard_error": 0.25, "methods'_agreement_beyond_0.05_eV": {"on_each_member's_sign": {"agree": 6, "disagree": 0}, "on_each_pair's_order": {"agree": 15, "disagree": 0}}}}, "voids": [{"cell": 1, "barrier_eV": {"PBEsol": 0.8, "RPBE": 0.63}, "end_over_start_eV": {"PBEsol": 0.01, "RPBE": -0.04}, "log10_of_the_hop's_rate_per_s": {"100 °C": {"r²SCAN": 3.4, "PBEsol": 2.1, "RPBE": 4.4, "spread": 2.3}, "400 °C": {"r²SCAN": 7.9, "PBEsol": 7.2, "RPBE": 8.5, "spread": 1.3}}, "in_r²SCAN": {"start's_distance_from_the_void_Å": 0.8, "at_the_start": {"neighbours": {"P": {"count": 1, "shortest_Å": 2.54, "mean_Å": 2.54}, "Ru": {"count": 10, "shortest_Å": 2.32, "mean_Å": 2.67}}, "charge_e": 1.17, "volume_Å³": 8.7, "moment_μB": 0.0}, "host_atoms_displaced_over_1_Å_at_the_start": {"P": 1, "Ru": 1}, "rise_in_the_cell's_pressure_on_insertion_GPa": 3.17, "estimated_change_at_a_relaxed_volume_eV": {"solution_energy": -0.15, "barrier": -0.09}, "at_the_top": {"neighbours": {"P": {"count": 3, "shortest_Å": 2.48, "mean_Å": 2.75}, "Ru": {"count": 10, "shortest_Å": 2.23, "mean_Å": 2.83}}, "charge_e": 1.19, "volume_Å³": 9.3, "moment_μB": 0.0}, "moving_most_across_the_top": "the guest", "at_the_end": {"neighbours": {"P": {"count": 3, "shortest_Å": 2.52, "mean_Å": 2.58}, "Ru": {"count": 9, "shortest_Å": 2.44, "mean_Å": 2.72}}, "charge_e": 1.19, "volume_Å³": 9.3, "moment_μB": 0.0}, "jump_Å": 2.64, "neighbours_left_behind": 6, "other_atoms_that_moved_over_1_Å": ["Ru 2.3", "Ru 1.6", "Ru 1.2", "P 1.0"], "band": [[0.0, 0.0], [0.2, 0.11], [0.4, 0.3], [0.4, 0.67], [0.5, 0.74], [1.0, 0.71], [1.4, 0.78], [1.6, 0.81], [2.0], [2.6, 0.42], [2.6, 0.05]], "other_bands'_tops_eV": ["1.48 (unfinished)", "1.91 (unfinished)", "1.93 (unfinished)", "2.62 (unfinished)", "1.79 (unfinished)"], "moved_with_spin": false, "rise_in_the_cell's_pressure_from_start_to_top_GPa": 0.85}}, {"cell": 1, "solution_energy_eV": {"r²SCAN": -1.14, "PBEsol": -1.1, "RPBE": -1.03}, "barrier_eV": {"r²SCAN": 1.35, "PBEsol": 1.52, "RPBE": 1.22}, "top_over_the_element_eV": {"r²SCAN": 0.21, "PBEsol": 0.42, "RPBE": 0.19}, "end_over_start_eV": {"r²SCAN": 1.04, "PBEsol": 1.24, "RPBE": 0.96}, "log10_of_the_hop's_rate_per_s": {"100 °C": {"r²SCAN": -5.4, "PBEsol": -7.7, "RPBE": -3.6, "spread": 4.1}, "400 °C": {"r²SCAN": 3.0, "PBEsol": 1.7, "RPBE": 4.0, "spread": 2.3}}, "in_r²SCAN": {"start's_distance_from_the_void_Å": 0.8, "at_the_start": {"neighbours": {"P": {"count": 2, "shortest_Å": 2.51, "mean_Å": 2.52}, "Ru": {"count": 9, "shortest_Å": 2.41, "mean_Å": 2.57}}, "charge_e": 1.17, "volume_Å³": 8.4, "moment_μB": 0.0}, "host_atoms_displaced_over_1_Å_at_the_start": {"Ru": 2}, "rise_in_the_cell's_pressure_on_insertion_GPa": 2.63, "estimated_change_at_a_relaxed_volume_eV": {"solution_energy": -0.11, "barrier": -0.14}, "at_the_top": {"neighbours": {"P": {"count": 2, "shortest_Å": 2.36, "mean_Å": 2.53}, "Ru": {"count": 10, "shortest_Å": 2.45, "mean_Å": 2.67}}, "charge_e": 1.16, "volume_Å³": 8.9, "moment_μB": 0.0, "atoms_near": "P -0.18 -2.25 0.70; Ru 1.91 -1.09 -1.09; Ru -0.06 2.30 -0.85; Ru -0.23 0.23 -2.44; Ru -0.15 -0.76 2.46; Ru -2.30 0.96 -0.87; Ru -1.07 1.81 1.64; P 1.21 1.95 1.41; Ru 2.47 1.26 -0.30; Ru -2.47 -0.30 1.33; Ru -0.47 -2.34 -1.61; Ru 2.34 -0.81 1.62"}, "moving_most_across_the_top": "P, 2.4 Å from the guest", "at_the_end": {"neighbours": {"P": {"count": 1, "shortest_Å": 2.39, "mean_Å": 2.39}, "Ru": {"count": 11, "shortest_Å": 2.47, "mean_Å": 2.8}}, "charge_e": 1.17, "volume_Å³": 9.7, "moment_μB": 0.0}, "jump_Å": 2.05, "neighbours_left_behind": 5, "other_atoms_that_moved_over_1_Å": ["Ru 2.5", "P 2.0"], "band": [[0.0, 0.0], [0.1, -0.03], [0.1, 1.05], [0.2, 1.06], [0.2, 1.07], [0.3, 1.19], [0.3, 1.4], [0.9, 1.19], [1.6, 0.76], [1.9, 1.14], [2.0, 1.08]], "band's_warnings": ["neb_end_point"], "other_bands'_tops_eV": ["1.56", "2.06", "2.08 (unfinished)", "2.57 (unfinished)", "2.77 (unfinished)", "2.82 (unfinished)"], "moved_with_spin": false, "rise_in_the_cell's_pressure_from_start_to_top_GPa": 1.37}}, {"cell": 2, "solution_energy_eV": {"r²SCAN": -0.21, "PBEsol": -0.14, "RPBE": -0.2}, "barrier_eV": {"r²SCAN": 1.51, "PBEsol": 1.48, "RPBE": 1.4}, "top_over_the_element_eV": {"r²SCAN": 1.3, "PBEsol": 1.34, "RPBE": 1.19}, "end_over_start_eV": {"r²SCAN": 0.71, "PBEsol": 0.83, "RPBE": 0.69}, "log10_of_the_hop's_rate_per_s": {"100 °C": {"r²SCAN": -7.5, "PBEsol": -7.1, "RPBE": -6.0, "spread": 1.5}, "400 °C": {"r²SCAN": 1.8, "PBEsol": 2.1, "RPBE": 2.7, "spread": 0.9}}, "in_r²SCAN": {"start's_distance_from_the_void_Å": 1.0, "at_the_start": {"neighbours": {"P": {"count": 4, "shortest_Å": 2.44, "mean_Å": 2.69}, "Ru": {"count": 9, "shortest_Å": 2.4, "mean_Å": 2.66}}, "charge_e": 1.19, "volume_Å³": 8.6, "moment_μB": 0.0}, "host_atoms_displaced_over_1_Å_at_the_start": {}, "rise_in_the_cell's_pressure_on_insertion_GPa": 2.69, "estimated_change_at_a_relaxed_volume_eV": {"solution_energy": -0.1, "barrier": -0.04}, "at_the_top": {"neighbours": {"P": {"count": 1, "shortest_Å": 2.32, "mean_Å": 2.32}, "Ru": {"count": 10, "shortest_Å": 2.2, "mean_Å": 2.71}}, "charge_e": 1.12, "volume_Å³": 8.9, "moment_μB": 0.0, "atoms_near": "Ru -2.16 -0.02 0.45; P 0.81 -1.61 -1.46; Ru 0.47 -0.45 2.27; Ru 2.18 0.86 0.43; Ru 0.75 1.04 -2.01; Ru 1.93 -1.93 0.55; Ru -1.14 2.51 -0.57; Ru -1.40 -2.08 -1.37; Ru -1.85 0.32 -2.27; Ru -1.06 1.63 2.29; Ru 2.91 -0.61 -1.60; P 1.09 3.10 -0.97; P -2.48 -2.41 0.57"}, "moving_most_across_the_top": "P, 2.3 Å from the guest", "at_the_end": {"neighbours": {"P": {"count": 1, "shortest_Å": 2.38, "mean_Å": 2.38}, "Ru": {"count": 9, "shortest_Å": 2.35, "mean_Å": 2.6}}, "charge_e": 1.17, "volume_Å³": 8.7, "moment_μB": 0.0}, "jump_Å": 2.55, "neighbours_left_behind": 7, "other_atoms_that_moved_over_1_Å": ["P 2.3"], "band": [[0.0, 0.0], [0.1, 0.22], [0.4, 0.69], [0.8, 1.25], [1.1, 1.34], [1.4, 1.37], [1.8, 1.5], [2.0, 1.51], [2.3, 1.23], [2.5, 1.0], [2.5, 0.8]], "other_bands'_tops_eV": ["1.51", "1.51", "1.53", "1.63 (unfinished)", "1.93 (unfinished)", "2.33 (unfinished)"], "moved_with_spin": false, "rise_in_the_cell's_pressure_from_start_to_top_GPa": 0.52}}, {"cell": 2, "barrier_eV": {"PBEsol": 0.62, "RPBE": 0.48}, "end_over_start_eV": {"PBEsol": 0.0}, "log10_of_the_hop's_rate_per_s": {"100 °C": {"r²SCAN": 5.2, "PBEsol": 4.5, "RPBE": 6.4, "spread": 1.9}, "400 °C": {"r²SCAN": 8.9, "PBEsol": 8.5, "RPBE": 9.5, "spread": 1.0}}, "in_r²SCAN": {"start's_distance_from_the_void_Å": 0.5, "at_the_start": {"neighbours": {"P": {"count": 3, "shortest_Å": 2.47, "mean_Å": 2.51}, "Ru": {"count": 9, "shortest_Å": 2.25, "mean_Å": 2.65}}, "charge_e": 1.13, "volume_Å³": 8.3, "moment_μB": 0.0, "atoms_near": "Ru -1.87 1.14 -0.48; Ru 1.70 -1.58 -0.50; Ru -0.21 -1.83 1.53; P -0.26 0.36 2.43; P 0.68 2.23 -0.87; Ru -0.10 0.19 -2.53; P -0.47 -2.00 -1.57; Ru 1.98 0.59 1.59; Ru -0.08 2.36 1.29; Ru 2.46 0.80 -1.23; Ru -2.30 -1.83 -0.24; Ru -2.49 -0.34 1.93"}, "host_atoms_displaced_over_1_Å_at_the_start": {}, "rise_in_the_cell's_pressure_on_insertion_GPa": 2.54, "estimated_change_at_a_relaxed_volume_eV": {"solution_energy": -0.09, "barrier": -0.03}, "at_the_top": {"neighbours": {"P": {"count": 2, "shortest_Å": 2.43, "mean_Å": 2.46}, "Ru": {"count": 8, "shortest_Å": 2.37, "mean_Å": 2.6}}, "charge_e": 1.14, "volume_Å³": 8.9, "moment_μB": 0.0, "atoms_near": "Ru -2.25 0.23 -0.71; Ru 1.56 0.12 1.83; P 0.45 1.78 -1.59; Ru 1.09 -2.03 -0.76; P -0.76 -0.43 2.34; Ru -0.66 1.78 1.70; Ru -0.33 -0.47 -2.61; Ru 2.19 0.24 -1.54; Ru -0.64 -2.37 1.20; Ru 1.74 2.42 0.20; P -0.97 -2.63 -1.68; Ru -2.93 -1.02 1.79"}, "moving_most_across_the_top": "the guest", "at_the_end": {"neighbours": {"P": {"count": 2, "shortest_Å": 2.36, "mean_Å": 2.49}, "Ru": {"count": 10, "shortest_Å": 2.35, "mean_Å": 2.67}}, "charge_e": 1.15, "volume_Å³": 8.6, "moment_μB": 0.0}, "jump_Å": 2.97, "neighbours_left_behind": 7, "other_atoms_that_moved_over_1_Å": ["Ru 1.7"], "band": [[0.0, 0.0], [0.6, 0.31], [1.0, 0.03], [0.8, 0.47], [1.0, 0.26], [1.0, 0.27], [1.5, 0.36], [2.3, 0.34], [2.7, 0.15], [2.9, -0.03], [3.0, -0.19]], "other_bands'_tops_eV": ["0.48", "0.83", "0.66 (unfinished)", "0.77 (unfinished)", "0.83 (unfinished)"], "moved_with_spin": false, "rise_in_the_cell's_pressure_from_start_to_top_GPa": 0.32}}, {"cell": 3, "solution_energy_eV": {"r²SCAN": -1.12, "PBEsol": -1.24, "RPBE": -1.03}, "barrier_eV": {"r²SCAN": 1.78, "PBEsol": 2.04, "RPBE": 1.76}, "top_over_the_element_eV": {"r²SCAN": 0.66, "PBEsol": 0.81, "RPBE": 0.73}, "end_over_start_eV": {"r²SCAN": 1.28, "PBEsol": 1.33, "RPBE": 1.23}, "log10_of_the_hop's_rate_per_s": {"100 °C": {"r²SCAN": -11.2, "PBEsol": -14.7, "RPBE": -10.9, "spread": 3.8}, "400 °C": {"r²SCAN": -0.2, "PBEsol": -2.2, "RPBE": -0.1, "spread": 2.1}}, "in_r²SCAN": {"start's_distance_from_the_void_Å": 0.7, "at_the_start": {"neighbours": {"P": {"count": 2, "shortest_Å": 2.52, "mean_Å": 2.71}, "Ru": {"count": 11, "shortest_Å": 2.48, "mean_Å": 2.69}}, "charge_e": 1.2, "volume_Å³": 8.9, "moment_μB": 0.0}, "host_atoms_displaced_over_1_Å_at_the_start": {"P": 2, "Ru": 2}, "rise_in_the_cell's_pressure_on_insertion_GPa": 1.74, "estimated_change_at_a_relaxed_volume_eV": {"solution_energy": -0.04, "barrier": -0.11}, "at_the_top": {"neighbours": {"P": {"count": 1, "shortest_Å": 2.42, "mean_Å": 2.42}, "Ru": {"count": 9, "shortest_Å": 2.31, "mean_Å": 2.7}}, "charge_e": 1.17, "volume_Å³": 9.5, "moment_μB": 0.0, "atoms_near": "Ru 0.49 -0.62 -2.17; Ru -0.35 -1.53 1.71; P 1.37 1.90 0.63; Ru -2.36 0.09 0.84; Ru -1.71 1.49 -1.31; Ru 2.22 1.00 -1.28; Ru -0.98 2.29 1.25; Ru -1.03 -2.50 -0.80; Ru 0.85 0.91 2.62; Ru 1.56 -2.89 -0.19; Ru -1.91 -0.63 -2.84; Ru 0.56 3.29 -1.02; Ru 0.18 1.85 -3.05"}, "moving_most_across_the_top": "the guest", "at_the_end": {"neighbours": {"P": {"count": 1, "shortest_Å": 2.4, "mean_Å": 2.4}, "Ru": {"count": 10, "shortest_Å": 2.33, "mean_Å": 2.65}}, "charge_e": 1.13, "volume_Å³": 8.8, "moment_μB": 0.0}, "jump_Å": 2.64, "neighbours_left_behind": 7, "other_atoms_that_moved_over_1_Å": ["Ru 1.5"], "band": [[0.0, 0.0], [0.0, 0.13], [0.1, 0.32], [0.1, 0.3], [0.1, 0.35], [0.3, 0.83], [1.1, 1.56], [1.8, 1.73], [2.3, 1.36], [2.5, 1.54], [2.6, 1.34]], "other_bands'_tops_eV": ["1.94 (unfinished)", "2.16 (unfinished)", "2.17 (unfinished)", "2.31 (unfinished)", "2.37 (unfinished)", "2.88 (unfinished)"], "moved_with_spin": false, "rise_in_the_cell's_pressure_from_start_to_top_GPa": 1.47}}, {"cell": 3, "solution_energy_eV": {"r²SCAN": -1.25, "PBEsol": -1.2, "RPBE": -1.12}, "barrier_eV": {"r²SCAN": 0.89, "PBEsol": 0.97, "RPBE": 0.89}, "top_over_the_element_eV": {"r²SCAN": -0.36, "PBEsol": -0.23, "RPBE": -0.23}, "end_over_start_eV": {"r²SCAN": 0.3, "PBEsol": 0.42}, "log10_of_the_hop's_rate_per_s": {"100 °C": {"r²SCAN": 0.8, "PBEsol": -0.3, "RPBE": 0.9, "spread": 1.2}, "400 °C": {"r²SCAN": 6.5, "PBEsol": 5.9, "RPBE": 6.5, "spread": 0.6}}, "host_settled_in_another_run_by_eV": {"r²SCAN": 0.19}, "in_r²SCAN": {"start's_distance_from_the_void_Å": 0.9, "at_the_start": {"neighbours": {"P": {"count": 3, "shortest_Å": 2.53, "mean_Å": 2.72}, "Ru": {"count": 8, "shortest_Å": 2.41, "mean_Å": 2.61}}, "charge_e": 1.21, "volume_Å³": 9.0, "moment_μB": 0.0, "atoms_near": "Ru 0.22 0.47 -2.35; Ru -1.90 -1.52 0.06; Ru 2.30 -0.40 0.87; Ru -0.60 2.38 0.52; Ru 0.65 0.94 2.25; P -2.36 0.78 0.49; P 2.32 0.68 -1.15; Ru 1.58 -1.76 -1.33; Ru 0.53 -2.65 0.90; P -0.58 -2.53 -1.41; Ru -1.15 -1.16 2.47; Ru -2.30 2.06 -1.53; Ru -2.29 -0.69 -2.53; Ru 1.66 2.86 -1.42"}, "host_atoms_displaced_over_1_Å_at_the_start": {"P": 2, "Ru": 2}, "rise_in_the_cell's_pressure_on_insertion_GPa": 1.9, "estimated_change_at_a_relaxed_volume_eV": {"solution_energy": -0.03, "barrier": -0.03}, "at_the_top": {"neighbours": {"P": {"count": 1, "shortest_Å": 2.66, "mean_Å": 2.66}, "Ru": {"count": 11, "shortest_Å": 2.31, "mean_Å": 2.77}}, "charge_e": 1.16, "volume_Å³": 9.2, "moment_μB": 0.0, "atoms_near": "Ru -0.30 -1.87 1.33; Ru 2.04 0.96 0.67; Ru -1.03 -1.89 -1.16; Ru 0.38 2.34 -0.90; Ru 0.54 0.16 -2.55; Ru -1.76 1.81 0.71; Ru -0.37 0.53 2.54; P -1.83 0.09 -1.92; Ru -2.99 -0.47 0.85; Ru 2.99 -1.32 -0.08; Ru 0.50 2.85 1.55; Ru 1.86 -0.96 2.54; P 2.78 0.24 -1.81"}, "moving_most_across_the_top": "P, 2.7 Å from the guest", "at_the_end": {"neighbours": {"P": {"count": 1, "shortest_Å": 2.42, "mean_Å": 2.42}, "Ru": {"count": 11, "shortest_Å": 2.39, "mean_Å": 2.71}}, "charge_e": 1.17, "volume_Å³": 8.7, "moment_μB": 0.0}, "jump_Å": 2.14, "neighbours_left_behind": 5, "other_atoms_that_moved_over_1_Å": ["P 1.7", "Ru 1.4"], "band": [[0.0, 0.0], [0.2, 0.11], [0.7, 0.65], [1.2, 0.74], [1.3, 0.89], [1.8, 0.87], [1.6], [1.8, 0.93], [2.1, 0.63], [2.1, 0.47], [2.1, 0.33]], "other_bands'_tops_eV": ["1.01", "1.80 (unfinished)", "1.76 (unfinished)"], "moved_with_spin": false, "rise_in_the_cell's_pressure_from_start_to_top_GPa": 0.58}}], "run_times": ["a search for paths on the learned potential PET-MAD-S 1.6 (101 atoms): 2,215 s on 16 vCPUs (Intel Xeon).", "r²SCAN relaxations and elastic bands in our DFT code, for a guest in a void, 22 runs (101 atoms): 42 to 129 s each on one H100.", "searches for saddles and their ends with a learned potential, and not DFT, 9 runs (101 atoms): 35 to 234 s each on one shared H100.", "a search for paths on the learned potential PET-MAD-S 1.6, 5 runs (101 atoms): 1,215 to 3,862 s each on 4 vCPUs (AMD EPYC, Intel Xeon).", "searches for lower electronic states, and single points in r²SCAN, PBEsol and RPBE, in our DFT code, 7 runs (100 to 101 atoms): 36 to 126 s each on one H100.", "r²SCAN relaxation of an element's crystal in our DFT code (1 atoms): 10 s on 8 vCPUs (AMD EPYC).", "PBEsol relaxation of an element's crystal in our DFT code (1 atoms): 8 s on 8 vCPUs (AMD EPYC).", "RPBE relaxation of an element's crystal in our DFT code (1 atoms): 8 s on 8 vCPUs (AMD EPYC).", "searches for lower electronic states, and single points in r²SCAN, PBEsol and RPBE, in our DFT code, 2 runs (100 atoms): 35 to 36 s each on one H200."]}